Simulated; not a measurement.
{"formula": "ScI3", "space_group": "R-3", "property": "point defect", "of": {"defect": "interstitial H"}, "method": {"name": "r²SCAN+rVV10 supercell at one k-point, searched from several starting structures in PBEsol, corrected for its size, and set against HSE06's band edges", "program": "VASP 6.6.1, with our DFT code for the band edges and the permittivity, and pydefect 0.10.1 for the correction", "known_error": "Hydrogen's levels were 0.07 eV from measured ones on average in eight semiconductors, though in wide gaps it came out deep where a shallow state is also seen; formation energies were 0.5 eV off for Schottky and Frenkel pairs, nearly all in halides, and a like calculation of neutral oxygen vacancies was 0.8 eV off."}, "notes": ["Charges from +1 to −1 were calculated, in a supercell of 48 atoms whose images lie 12.9 Å apart. There, at one mean-value k-point, away from Γ, VASP relaxed eleven defect structures with PBEsol, and then, with r²SCAN+rVV10, the best at each charge that the defect held. A relaxation stops, often at its first step in the second functional, once it is predicted to gain under 4 meV more in the first or 8 meV in the second, and that gain is counted. One that runs out of steps may have up to 50 meV left. The size correction (after Kumagai and Oba) uses a static permittivity of 5.0 to 10.1 by axis.", "H₂ is taken as no richer than at 1000 K and 1 bar, and all else is at 0 K. Steam and hydrogen's other gaseous compounds are counted only as solids at 0 K, so in a crystal that hydrogen reduces easily the true formation energy is higher.", "The remaining notes are on the crystal's structure and ground state.", "The gap of a halide in r²SCAN+rVV10 is typically 25 to 35% too narrow, by our tests.", "With spin–orbit coupling a gap in r²SCAN+rVV10 is usually too narrow, so it needn't be nearer the real one than the gap without."], "caution": "Some of these results are doubtful; see the notes after them.", "structure": {"cell": {"a": 7.173, "c": 20.402}, "sites": [["Sc", "6c", 0, 0, 0.1664], ["I", "18f", 0.0007, 0.3459, 0.4182]], "relaxed_in": "r²SCAN+rVV10", "starting_structure": "a calculated one from the Materials Cloud three-dimensional crystals database, as copied in the data set Massive Atomic Diversity"}, "values": {"host_band_gap_eV": 3.04, "stable_charges": [1, -1], "transition_levels": [{"charges": "+1/-1", "above_valence_band_eV": 1.58, "below_conduction_band_eV": 1.46}], "formation_energy_with_fermi_level_at_valence_band_top_eV": {"+1": 0.52, "0": 2.64, "-1": 3.68}, "formation_energy_with_fermi_level_in_mid_gap_eV": 2.04, "growth_for_these_energies": {"favours_the_defect": "most", "chemical_potentials_from_elements_at_0_K_eV": {"H": -0.71}, "in_equilibrium_with": ["H₂ gas at 1000 K and 1 bar"]}}, "ground_state": {"method": "r²SCAN+rVV10", "program": "our DFT code", "energy_above_hull_meV_per_atom": 0, "magnetic_order": "none"}, "notes_on_the_results": {"notes": ["Aligned by the mean electrostatic potential, HSE06's valence-band top lies 0.31 eV below r²SCAN+rVV10's, and its conduction-band bottom 0.40 eV above r²SCAN+rVV10's, whose gap is 2.33 eV with the supercell's settings. These values leave out spin–orbit coupling, which narrows the ground state's gap by 0.35 eV. Unless it is said below, a deep level stays put while those edges move, so its depth changes by that edge's shift.", "The level (+1/−1) takes more than one electron at once (negative U), and there the charge 0 lies 0.54 eV higher.", "At a charge of +1, it has 1 I at 1.73 Å. At a charge of −1, it has 2 Sc at 1.88 Å.", "Only the nearest neighbours are listed, so longer bonds may be left out. HSE06 often makes so wide a gap too narrow, by a few tenths of an eV or, in the widest, by over 2 eV, so levels may lie further from one edge or both than is given, and one just inside the true gap may be missed. The edges' error also passes into the formation energies of charged states, and of those with a shallow or localised carrier."]}, "run_times": {"this_property": ["Our DFT code, r²SCAN single point, 2 runs (8 atoms): 8 s (50 k-points) and 11 s (162 k-points) on 4 vCPUs (AMD EPYC).", "Our DFT code, r²SCAN single point with band energies, 3 runs (8 atoms, 50 k-points): from 12 s (bands at 19 k-points) to 16 s (bands at 41 k-points) on 4 vCPUs (AMD EPYC), summing to 41 s.", "Our DFT code, HSE06 single point with band energies (8 atoms, 50 k-points, bands at 3 k-points): 2.4 min on 16 vCPUs (Intel Xeon).", "Our DFT code, r²SCAN single point with band energies (8 atoms, 4×4×4 k-mesh, bands at 4 k-points): 8 s on 4 vCPUs (Intel Xeon).", "Our DFT code, r²SCAN DFPT Γ-point phonons, permittivity and Born charges with their ground state (8 atoms, 4×4×4 k-mesh, further k-points of its own for the field's response): 45 s on 16 vCPUs (Intel Xeon).", "pydefect, finite-size charge corrections, 11 runs: 1 to 4 s each on 4 vCPUs, summing to 34 s.", "Its runs, timed or not, include those on the perfect crystal, and any on an element, but not those behind its hull of competing phases."]}}